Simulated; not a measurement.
{"material": "amorphous Ti₀.₆Ga₀.₄O₁.₈ on InSb", "family": "amorphous insulators on silicon, germanium and other cubic channels", "design": {"channel": "InSb", "host": "Ti", "guest": "Ga", "share": 0.4, "nitrogen": 0}, "what": "one periodic stack of amorphous Ti₀.₆Ga₀.₄O₁.₈ and InSb(001), with two interfaces", "formula": "Ga28In48Ti42O138Sb40", "method": "A stack is periodic, with two abrupt interfaces on InSb(001), and has no native oxide, interlayer, hydrogen or fixed charge. Both of the channel's faces end in In. The insulator has just enough extra anions to take the electrons of the faces' cut bonds. The insulator was melted and quenched between the faces by the learned potential PET-MAD, with every mass set to 25 u, under restraints that keep the channel whole, its back bonds free of anions, the anions apart and the film unpolarised. Then r²SCAN relaxed it for up to about eight steps at one k-point, with the channel's inner planes held, and lined up the two sides by the potentials at their atoms. The insulator's edges are medians over 6 cells of the glass alone, which PET-MAD quenched and r²SCAN relaxed. They are from PBE0 with 1/ε∞ of exact exchange, in one snapshot of PET-MAD's zero-point and 300 K vibrations. The channel's edges are HSE06's at r²SCAN's lattice, with the valence edge raised as spin–orbit coupling raises r²SCAN's. The code is our DFT code, but for the channel's lattice and spin–orbit shift and the glass's ε∞, which are VASP's.", "check_against_measurements": {"summary": "This method failed its check, against internal photoemission from one group on 12 channels and photoemission from seven groups on silicon. Between channels, a change in the insulator's conduction edge over the channel's valence edge was 0.68 eV off (root mean square), where 0.5 was allowed and predicting no change gives 0.70. A change of insulator was 0.69 eV off for electrons, against 0.64, and 0.87 for holes, against 0.92. Without silica, both were about twice as far off as predicting no change. Against internal photoemission, the conduction edges of insulators other than silica lay 0.5 eV too low on silicon, on average, and 0.5 eV too high on germanium. Barriers for holes were 0.7 eV too high on average, and Al₂O₃'s and HfO₂'s on silicon 0.9 to 2.3 eV too high. Nine of the alloy channels weren't compared, SiGe among them. The channel's gap, which the barrier for electrons subtracts, is unchecked, as are the density, the permittivity and the bonds.", "properties": {}}, "caveats": ["The potential feels no long-range field, and it sets where the ions near the interface end up, and so the interface's dipole. Melting eight pairs again in r²SCAN moved their mean barriers by up to 0.7 eV, and the standard errors leave that out.", "A stack has a gap if r²SCAN gives it over 0.3 eV at its one k-point. The others are averaged in, and the mean is unsound if they are the majority.", "By our own rule, a cell is partly crystallised if its cations' strongest Bragg peak is over half a perfect crystal's. Glassy ones have 0.15 to 0.4 of it, and some lie between.", "The hybrid's gaps of these glasses can miss those of real films by about 2 eV either way. Silica's is 9.9 eV against a measured 8.9 (Afanas'ev and Stesmans, 2000)."], "caution": "Some of these results are doubtful; see the notes after them.", "this_stack": {"electron_barrier_ev": 2.128, "hole_barrier_ev": 3.012, "r2scan_gap_at_one_k_point_ev": 0.965}, "mean_of_all_stacks": {"electron_barrier_ev": 1.999, "hole_barrier_ev": 3.141, "percent_with_a_gap": 100.0}, "partly_crystallised": false, "strongest_bragg_peak_of_the_cations": 0.145, "mean_atom_of_the_channel_faces": {"bonds_to_insulator_anions": 2.438, "bonds_to_insulator_cations": 0.375, "bonds_along_the_face": 0.0, "share_with_under_four_bonds": 0.0}, "largest_force_left_ev_angstrom": 0.121, "quench_ps": 14.4, "structure_from_learned_potential": {"lattice_angstrom": [[13.113, 0.0, 0.0], [0.0, 13.113, 0.0], [0.0, 0.0, 34.15]], "sites_fractional": [["In", 0.9716, 0.9727, 0.4711], ["In", 0.2741, 0.2998, 0.4907], ["In", 0.0198, 0.5279, 0.4852], ["In", 0.2347, 0.7355, 0.4755], ["In", 0.501, 0.0194, 0.4943], ["In", 0.7569, 0.2763, 0.4679], ["In", 0.4827, 0.5235, 0.4854], ["In", 0.7592, 0.7684, 0.4723], ["Sb", 0.1249, 0.3801, 0.4371], ["Sb", 0.3724, 0.137, 0.4416], ["Sb", 0.1248, 0.8726, 0.4289], ["Sb", 0.3695, 0.6243, 0.428], ["Sb", 0.6026, 0.3856, 0.4317], ["Sb", 0.8651, 0.1195, 0.4275], ["Sb", 0.6068, 0.8831, 0.4361], ["Sb", 0.8755, 0.6203, 0.4324], ["In", 0.001, 0.2491, 0.3861], ["In", 0.2555, 0.0067, 0.3863], ["In", 0.9974, 0.7457, 0.3835], ["In", 0.2454, 0.4933, 0.3838], ["In", 0.4967, 0.2451, 0.385], ["In", 0.7391, 0.9922, 0.3837], ["In", 0.5015, 0.7512, 0.3842], ["In", 0.745, 0.4954, 0.3849], ["Sb", 0.125, 0.125, 0.336], ["Sb", 0.375, 0.375, 0.336], ["Sb", 0.125, 0.625, 0.336], ["Sb", 0.375, 0.875, 0.336], ["Sb", 0.625, 0.125, 0.336], ["Sb", 0.875, 0.375, 0.336], ["Sb", 0.625, 0.625, 0.336], ["Sb", 0.875, 0.875, 0.336], ["In", 0.0, 0.0, 0.288], ["In", 0.25, 0.25, 0.288], ["In", 0.0, 0.5, 0.288], ["In", 0.25, 0.75, 0.288], ["In", 0.5, 0.0, 0.288], ["In", 0.75, 0.25, 0.288], ["In", 0.5, 0.5, 0.288], ["In", 0.75, 0.75, 0.288], ["Sb", 0.125, 0.375, 0.24], ["Sb", 0.375, 0.125, 0.24], ["Sb", 0.125, 0.875, 0.24], ["Sb", 0.375, 0.625, 0.24], ["Sb", 0.625, 0.375, 0.24], ["Sb", 0.875, 0.125, 0.24], ["Sb", 0.625, 0.875, 0.24], ["Sb", 0.875, 0.625, 0.24], ["In", 0.0, 0.25, 0.192], ["In", 0.25, 0.0, 0.192], ["In", 0.0, 0.75, 0.192], ["In", 0.25, 0.5, 0.192], ["In", 0.5, 0.25, 0.192], ["In", 0.75, 0.0, 0.192], ["In", 0.5, 0.75, 0.192], ["In", 0.75, 0.5, 0.192], ["Sb", 0.125, 0.125, 0.144], ["Sb", 0.375, 0.375, 0.144], ["Sb", 0.125, 0.625, 0.144], ["Sb", 0.375, 0.875, 0.144], ["Sb", 0.625, 0.125, 0.144], ["Sb", 0.875, 0.375, 0.144], ["Sb", 0.625, 0.625, 0.144], ["Sb", 0.875, 0.875, 0.144], ["In", 0.0019, 0.996, 0.0957], ["In", 0.2581, 0.2452, 0.0944], ["In", 0.9927, 0.5076, 0.095], ["In", 0.2549, 0.7439, 0.095], ["In", 0.5068, 0.9915, 0.0952], ["In", 0.7512, 0.2512, 0.0968], ["In", 0.4973, 0.4998, 0.093], ["In", 0.7401, 0.7601, 0.0956], ["Sb", 0.1242, 0.3767, 0.0499], ["Sb", 0.3756, 0.1073, 0.0457], ["Sb", 0.1032, 0.8452, 0.0497], ["Sb", 0.3551, 0.6053, 0.0434], ["Sb", 0.6245, 0.365, 0.0465], ["Sb", 0.8797, 0.1299, 0.0504], ["Sb", 0.603, 0.855, 0.0432], ["Sb", 0.8458, 0.6152, 0.0493], ["In", 0.0278, 0.2318, 0.0033], ["In", 0.2128, 0.9896, 0.0098], ["In", 0.9556, 0.7357, 0.9975], ["In", 0.211, 0.4872, 0.9867], ["In", 0.5336, 0.204, 0.0012], ["In", 0.7369, 0.0005, 0.0154], ["In", 0.4575, 0.6769, 0.9773], ["In", 0.7243, 0.4949, 0.9915], ["O", 0.7349, 0.1963, 0.7438], ["Ga", 0.6908, 0.487, 0.8893], ["O", 0.6476, 0.0753, 0.5026], ["Ti", 0.5302, 0.0301, 0.6888], ["Ga", 0.4906, 0.9239, 0.5828], ["Ga", 0.3295, 0.3364, 0.79], ["O", 0.6593, 0.1178, 0.977], ["Ga", 0.2946, 0.7608, 0.7912], ["O", 0.9638, 0.4669, 0.539], ["O", 0.5801, 0.2694, 0.6227], ["O", 0.0561, 0.8647, 0.877], ["O", 0.4461, 0.3816, 0.8104], ["O", 0.0805, 0.5558, 0.5948], ["O", 0.196, 0.3988, 0.5455], ["O", 0.063, 0.9004, 0.6445], ["O", 0.8883, 0.7547, 0.8821], ["O", 0.3692, 0.1891, 0.5968], ["O", 0.8165, 0.2325, 0.6134], ["O", 0.9016, 0.532, 0.8068], ["O", 0.5312, 0.7381, 0.6915], ["O", 0.9116, 0.4237, 0.6178], ["Ti", 0.2493, 0.6793, 0.7], ["O", 0.2632, 0.5894, 0.9432], ["Ga", 0.1319, 0.5748, 0.864], ["Ti", 0.8955, 0.7992, 0.5501], ["O", 0.4414, 0.522, 0.952], ["O", 0.2595, 0.6665, 0.7551], ["Ti", 0.3084, 0.4708, 0.5603], ["Ga", 0.1317, 0.2816, 0.5652], ["O", 0.4565, 0.9679, 0.9279], ["O", 0.2626, 0.6075, 0.5629], ["Ga", 0.3602, 0.7168, 0.5592], ["O", 0.5693, 0.3378, 0.7223], ["Ti", 0.3359, 0.5038, 0.9106], ["O", 0.6238, 0.6182, 0.9805], ["Ti", 0.8686, 0.6208, 0.8467], ["O", 0.2737, 0.5431, 0.6934], ["Ga", 0.2487, 0.1742, 0.7527], ["O", 0.23, 0.2643, 0.8822], ["Ga", 0.1574, 0.1182, 0.9398], ["O", 0.5549, 0.5962, 0.8121], ["Ga", 0.1447, 0.36, 0.9136], ["Ti", 0.9592, 0.218, 0.8999], ["Ti", 0.8376, 0.053, 0.838], ["O", 0.9985, 0.589, 0.88], ["O", 0.8303, 0.9701, 0.7387], ["Ga", 0.2957, 0.0928, 0.567], ["Ga", 0.1795, 0.8982, 0.8545], ["O", 0.4301, 0.4097, 0.5865], ["O", 0.6658, 0.1299, 0.8906], ["Ga", 0.2851, 0.7164, 0.9096], ["Ga", 0.5206, 0.4128, 0.9393], ["Ti", 0.1227, 0.6623, 0.5622], ["O", 0.272, 0.2125, 0.8055], ["Ga", 0.678, 0.6051, 0.7849], ["Ti", 0.0764, 0.8476, 0.6969], ["O", 0.1783, 0.0217, 0.5789], ["Ti", 0.4758, 0.8718, 0.8156], ["O", 0.21, 0.8403, 0.7155], ["O", 0.7591, 0.7337, 0.5308], ["O", 0.7782, 0.3748, 0.6859], ["O", 0.4074, 0.7401, 0.821], ["O", 0.8157, 0.979, 0.9611], ["Ti", 0.0623, 0.7372, 0.7823], ["Ti", 0.9056, 0.4159, 0.6716], ["O", 0.1536, 0.6958, 0.8921], ["O", 0.4547, 0.2091, 0.8787], ["O", 0.078, 0.1279, 0.8919], ["O", 0.9875, 0.8972, 0.5679], ["O", 0.0293, 0.8507, 0.7538], ["Ti", 0.5069, 0.6613, 0.8528], ["O", 0.3515, 0.892, 0.7825], ["Ti", 0.3914, 0.8564, 0.6514], ["O", 0.6597, 0.0891, 0.6668], ["O", 0.8459, 0.9193, 0.6564], ["O", 0.8227, 0.5307, 0.8882], ["O", 0.1224, 0.7003, 0.6743], ["O", 0.511, 0.9818, 0.8505], ["O", 0.0426, 0.0561, 0.5145], ["O", 0.4049, 0.354, 0.6645], ["O", 0.9565, 0.1409, 0.7554], ["Ti", 0.3572, 0.2597, 0.9177], ["O", 0.8583, 0.1073, 0.6803], ["O", 0.6107, 0.6079, 0.8915], ["Ga", 0.6768, 0.765, 0.5735], ["O", 0.9591, 0.8318, 0.9468], ["O", 0.136, 0.2504, 0.7404], ["Ga", 0.6502, 0.686, 0.9349], ["Ti", 0.8876, 0.466, 0.7613], ["O", 0.0711, 0.2273, 0.8185], ["O", 0.2491, 0.4433, 0.7793], ["O", 0.8017, 0.5691, 0.5725], ["O", 0.8548, 0.0366, 0.5485], ["O", 0.2638, 0.4595, 0.6175], ["O", 0.6834, 0.7081, 0.7489], ["O", 0.2963, 0.1627, 0.9429], ["O", 0.4455, 0.5939, 0.5503], ["O", 0.5549, 0.0785, 0.7409], ["Ti", 0.9534, 0.2417, 0.619], ["O", 0.3582, 0.2678, 0.7416], ["O", 0.8444, 0.9501, 0.8764], ["O", 0.8961, 0.3259, 0.7513], ["O", 0.1273, 0.6022, 0.8117], ["O", 0.3443, 0.7314, 0.6699], ["O", 0.7236, 0.0595, 0.8083], ["O", 0.5531, 0.7968, 0.8579], ["O", 0.6332, 0.396, 0.8561], ["Ti", 0.9528, 0.4941, 0.9264], ["Ti", 0.8429, 0.7717, 0.6499], ["O", 0.1099, 0.0999, 0.9918], ["O", 0.9466, 0.7628, 0.6914], ["O", 0.28, 0.9176, 0.6389], ["Ga", 0.126, 0.4512, 0.6283], ["O", 0.6021, 0.8744, 0.5587], ["O", 0.4731, 0.5599, 0.6396], ["O", 0.9372, 0.9737, 0.8105], ["Ti", 0.5252, 0.5411, 0.5885], ["O", 0.1232, 0.6443, 0.5067], ["O", 0.026, 0.986, 0.7051], ["O", 0.2425, 0.0543, 0.7317], ["O", 0.8085, 0.795, 0.5962], ["O", 0.9902, 0.1024, 0.6158], ["O", 0.9788, 0.358, 0.896], ["O", 0.4162, 0.8013, 0.5967], ["O", 0.2786, 0.3806, 0.9417], ["Ti", 0.7117, 0.52, 0.5346], ["O", 0.5399, 0.7742, 0.9359], ["O", 0.0501, 0.4909, 0.6711], ["Ti", 0.7351, 0.0889, 0.9327], ["Ti", 0.9921, 0.0354, 0.5609], ["O", 0.1685, 0.7795, 0.5806], ["O", 0.8556, 0.1719, 0.9314], ["O", 0.9163, 0.6348, 0.6385], ["O", 0.2921, 0.8504, 0.8824], ["Ti", 0.5992, 0.647, 0.6614], ["Ga", 0.9405, 0.8619, 0.8463], ["Ti", 0.6452, 0.1388, 0.7747], ["O", 0.6581, 0.4274, 0.938], ["O", 0.0442, 0.4286, 0.769], ["Ga", 0.8618, 0.2071, 0.7194], ["Ti", 0.8992, 0.3399, 0.5278], ["O", 0.3675, 0.4264, 0.5104], ["O", 0.1712, 0.804, 0.8118], ["O", 0.7501, 0.6526, 0.8273], ["Ti", 0.0141, 0.7307, 0.9083], ["O", 0.9715, 0.6849, 0.5583], ["O", 0.4233, 0.9299, 0.7018], ["Ti", 0.6878, 0.1813, 0.627], ["O", 0.8897, 0.1694, 0.8548], ["O", 0.0792, 0.2509, 0.945], ["O", 0.202, 0.0324, 0.8424], ["O", 0.7339, 0.4855, 0.7618], ["O", 0.0581, 0.6347, 0.7422], ["Ti", 0.9529, 0.9939, 0.7534], ["Ga", 0.9598, 0.0104, 0.6571], ["O", 0.465, 0.1542, 0.678], ["O", 0.4403, 0.4005, 0.8915], ["Ga", 0.3295, 0.9139, 0.9299], ["O", 0.6739, 0.9426, 0.9162], ["O", 0.1003, 0.3141, 0.6165], ["O", 0.6319, 0.5404, 0.6886], ["O", 0.0835, 0.4609, 0.9467], ["O", 0.2258, 0.1996, 0.5385], ["O", 0.9017, 0.5274, 0.7129], ["O", 0.556, 0.8597, 0.7754], ["O", 0.7768, 0.4196, 0.5104], ["Ti", 0.1735, 0.1665, 0.8469], ["Ti", 0.8278, 0.8707, 0.9261], ["Ti", 0.6077, 0.8058, 0.729], ["O", 0.3362, 0.7822, 0.9533], ["Ti", 0.926, 0.5522, 0.5903], ["O", 0.4157, 0.0136, 0.5496], ["Ti", 0.4597, 0.2734, 0.705], ["O", 0.9551, 0.7409, 0.8145], ["Ti", 0.518, 0.3277, 0.8481], ["Ga", 0.3575, 0.4898, 0.6567], ["O", 0.6622, 0.1037, 0.5857], ["O", 0.6462, 0.9225, 0.7027], ["Ti", 0.0025, 0.6269, 0.6865], ["O", 0.6109, 0.6588, 0.6019], ["O", 0.5718, 0.2034, 0.8171], ["Ga", 0.3078, 0.9376, 0.7335], ["O", 0.6231, 0.4605, 0.5693], ["O", 0.8936, 0.8478, 0.497], ["Ti", 0.1474, 0.5239, 0.7683], ["O", 0.7237, 0.7276, 0.6652], ["Ti", 0.7367, 0.1064, 0.5404], ["Ti", 0.0314, 0.271, 0.7705], ["O", 0.9321, 0.3187, 0.4803], ["O", 0.38, 0.6245, 0.8825], ["O", 0.2101, 0.4689, 0.8792], ["O", 0.989, 0.2522, 0.5608], ["Ti", 0.4446, 0.2888, 0.6155], ["O", 0.3391, 0.7841, 0.5148], ["O", 0.8656, 0.4679, 0.9636], ["O", 0.4994, 0.9549, 0.6359], ["O", 0.7847, 0.2326, 0.5274], ["Ga", 0.6754, 0.4281, 0.7159], ["Ga", 0.5505, 0.1138, 0.8601], ["O", 0.4704, 0.2878, 0.9555], ["O", 0.6245, 0.5811, 0.5011], ["Ga", 0.7631, 0.9988, 0.6903], ["O", 0.955, 0.2843, 0.673], ["Ti", 0.5525, 0.893, 0.9038], ["Ga", 0.1667, 0.903, 0.6071], ["O", 0.9912, 0.64, 0.9496], ["O", 0.2169, 0.979, 0.9478], ["O", 0.7628, 0.7621, 0.9438]]}, "structure_after_r2scan": {"lattice_angstrom": [[13.113, 0.0, 0.0], [0.0, 13.113, 0.0], [0.0, 0.0, 34.15]], "sites_fractional": [["In", 0.9653, 0.9734, 0.4745], ["In", 0.2883, 0.3114, 0.4907], ["In", 0.0288, 0.5375, 0.4854], ["In", 0.2433, 0.7436, 0.4758], ["In", 0.5103, 0.0324, 0.4916], ["In", 0.7697, 0.2788, 0.4664], ["In", 0.499, 0.5282, 0.4862], ["In", 0.7351, 0.747, 0.4755], ["Sb", 0.1321, 0.3866, 0.4385], ["Sb", 0.3766, 0.1459, 0.4412], ["Sb", 0.1239, 0.8777, 0.4315], ["Sb", 0.3743, 0.6245, 0.4298], ["Sb", 0.6137, 0.389, 0.433], ["Sb", 0.8702, 0.1196, 0.4272], ["Sb", 0.607, 0.8844, 0.4373], ["Sb", 0.8797, 0.6282, 0.4339], ["In", 0.0078, 0.2543, 0.3869], ["In", 0.2557, 0.0086, 0.3874], ["In", 0.0016, 0.7506, 0.3838], ["In", 0.2495, 0.4975, 0.3839], ["In", 0.5023, 0.251, 0.3854], ["In", 0.7397, 0.9922, 0.3841], ["In", 0.5008, 0.7524, 0.3846], ["In", 0.7525, 0.5021, 0.3854], ["Sb", 0.125, 0.125, 0.336], ["Sb", 0.375, 0.375, 0.336], ["Sb", 0.125, 0.625, 0.336], ["Sb", 0.375, 0.875, 0.336], ["Sb", 0.625, 0.125, 0.336], ["Sb", 0.875, 0.375, 0.336], ["Sb", 0.625, 0.625, 0.336], ["Sb", 0.875, 0.875, 0.336], ["In", 0.0, 0.0, 0.288], ["In", 0.25, 0.25, 0.288], ["In", 0.0, 0.5, 0.288], ["In", 0.25, 0.75, 0.288], ["In", 0.5, 0.0, 0.288], ["In", 0.75, 0.25, 0.288], ["In", 0.5, 0.5, 0.288], ["In", 0.75, 0.75, 0.288], ["Sb", 0.125, 0.375, 0.24], ["Sb", 0.375, 0.125, 0.24], ["Sb", 0.125, 0.875, 0.24], ["Sb", 0.375, 0.625, 0.24], ["Sb", 0.625, 0.375, 0.24], ["Sb", 0.875, 0.125, 0.24], ["Sb", 0.625, 0.875, 0.24], ["Sb", 0.875, 0.625, 0.24], ["In", 0.0, 0.25, 0.192], ["In", 0.25, 0.0, 0.192], ["In", 0.0, 0.75, 0.192], ["In", 0.25, 0.5, 0.192], ["In", 0.5, 0.25, 0.192], ["In", 0.75, 0.0, 0.192], ["In", 0.5, 0.75, 0.192], ["In", 0.75, 0.5, 0.192], ["Sb", 0.125, 0.125, 0.144], ["Sb", 0.375, 0.375, 0.144], ["Sb", 0.125, 0.625, 0.144], ["Sb", 0.375, 0.875, 0.144], ["Sb", 0.625, 0.125, 0.144], ["Sb", 0.875, 0.375, 0.144], ["Sb", 0.625, 0.625, 0.144], ["Sb", 0.875, 0.875, 0.144], ["In", 0.9995, 0.9988, 0.0956], ["In", 0.2559, 0.2491, 0.0935], ["In", 0.9921, 0.5089, 0.0947], ["In", 0.2563, 0.742, 0.0949], ["In", 0.5052, 0.9928, 0.0949], ["In", 0.7521, 0.251, 0.0966], ["In", 0.4959, 0.5004, 0.093], ["In", 0.7381, 0.762, 0.0951], ["Sb", 0.1209, 0.3789, 0.0472], ["Sb", 0.3797, 0.1137, 0.0448], ["Sb", 0.1098, 0.8531, 0.0493], ["Sb", 0.353, 0.6031, 0.0428], ["Sb", 0.6263, 0.3677, 0.0461], ["Sb", 0.8781, 0.1306, 0.0479], ["Sb", 0.5992, 0.856, 0.0413], ["Sb", 0.8491, 0.6226, 0.0483], ["In", 0.0256, 0.2323, 1.0], ["In", 0.2201, 0.9974, 0.009], ["In", 0.9639, 0.7505, 0.9993], ["In", 0.2095, 0.4862, 0.9837], ["In", 0.5384, 0.2091, 0.9991], ["In", 0.731, 0.0058, 0.0126], ["In", 0.4597, 0.6832, 0.9789], ["In", 0.724, 0.5035, 0.993], ["O", 0.7387, 0.209, 0.745], ["Ga", 0.6973, 0.4924, 0.8896], ["O", 0.6564, 0.0884, 0.5035], ["Ti", 0.5344, 0.0424, 0.68], ["Ga", 0.4986, 0.9313, 0.5788], ["Ga", 0.3389, 0.3479, 0.7878], ["O", 0.6638, 0.1252, 0.9706], ["Ga", 0.2997, 0.7692, 0.7891], ["O", 0.976, 0.4795, 0.5402], ["O", 0.6014, 0.2795, 0.6183], ["O", 0.0591, 0.8755, 0.8747], ["O", 0.4547, 0.3886, 0.8101], ["O", 0.0938, 0.5668, 0.5966], ["O", 0.2109, 0.4116, 0.5454], ["O", 0.0697, 0.9145, 0.6452], ["O", 0.891, 0.7681, 0.8822], ["O", 0.3794, 0.1988, 0.5943], ["O", 0.8343, 0.2542, 0.6105], ["O", 0.911, 0.5432, 0.8085], ["O", 0.5461, 0.7348, 0.6976], ["O", 0.9268, 0.437, 0.6199], ["Ti", 0.2603, 0.6879, 0.6984], ["O", 0.2631, 0.593, 0.9415], ["Ga", 0.1356, 0.5854, 0.865], ["Ti", 0.9056, 0.809, 0.5517], ["O", 0.4415, 0.5288, 0.9509], ["O", 0.2574, 0.6746, 0.7536], ["Ti", 0.3247, 0.4784, 0.5624], ["Ga", 0.1427, 0.2972, 0.5635], ["O", 0.4625, 0.9725, 0.926], ["O", 0.2753, 0.6158, 0.5634], ["Ga", 0.3726, 0.7234, 0.5585], ["O", 0.5815, 0.3466, 0.7216], ["Ti", 0.3382, 0.5085, 0.9095], ["O", 0.6212, 0.6246, 0.9802], ["Ti", 0.8739, 0.6308, 0.8473], ["O", 0.2904, 0.555, 0.6914], ["Ga", 0.2557, 0.1875, 0.7503], ["O", 0.2406, 0.2663, 0.8797], ["Ga", 0.1621, 0.123, 0.9391], ["O", 0.5621, 0.602, 0.8094], ["Ga", 0.1423, 0.3626, 0.9085], ["Ti", 0.9724, 0.2132, 0.8924], ["Ti", 0.8116, 0.0642, 0.8402], ["O", 0.0025, 0.6063, 0.8809], ["O", 0.8296, 0.9838, 0.7363], ["Ga", 0.3028, 0.1041, 0.5654], ["Ga", 0.1867, 0.9046, 0.8538], ["O", 0.4464, 0.4191, 0.5907], ["O", 0.6957, 0.1119, 0.8791], ["Ga", 0.2914, 0.7218, 0.9092], ["Ga", 0.5232, 0.4209, 0.9393], ["Ti", 0.1349, 0.67, 0.5625], ["O", 0.2798, 0.2234, 0.8033], ["Ga", 0.6886, 0.6127, 0.7844], ["Ti", 0.081, 0.864, 0.698], ["O", 0.1814, 0.034, 0.5769], ["Ti", 0.4865, 0.8752, 0.8124], ["O", 0.216, 0.8541, 0.7141], ["O", 0.7618, 0.7161, 0.5343], ["O", 0.7977, 0.3591, 0.6898], ["O", 0.4136, 0.745, 0.8181], ["O", 0.8185, 0.9835, 0.9596], ["Ti", 0.0642, 0.7499, 0.7827], ["Ti", 0.9275, 0.423, 0.6721], ["O", 0.1578, 0.7076, 0.8928], ["O", 0.4718, 0.212, 0.8797], ["O", 0.0889, 0.1269, 0.8892], ["O", 0.9978, 0.9093, 0.5668], ["O", 0.0338, 0.8649, 0.7546], ["Ti", 0.5107, 0.6644, 0.8503], ["O", 0.3626, 0.8964, 0.7788], ["Ti", 0.394, 0.8715, 0.6485], ["O", 0.6653, 0.1056, 0.6649], ["O", 0.8522, 0.934, 0.6559], ["O", 0.8291, 0.5396, 0.8893], ["O", 0.1305, 0.7059, 0.676], ["O", 0.5177, 0.985, 0.8476], ["O", 0.0601, 0.0583, 0.5113], ["O", 0.4228, 0.3552, 0.6667], ["O", 0.9562, 0.155, 0.7516], ["Ti", 0.3618, 0.264, 0.9167], ["O", 0.858, 0.1269, 0.6772], ["O", 0.6125, 0.6102, 0.8898], ["Ga", 0.6847, 0.769, 0.5762], ["O", 0.9605, 0.84, 0.946], ["O", 0.1416, 0.2622, 0.7387], ["Ga", 0.649, 0.6879, 0.9337], ["Ti", 0.9023, 0.4772, 0.7623], ["O", 0.078, 0.2237, 0.8158], ["O", 0.2581, 0.4561, 0.7786], ["O", 0.8112, 0.571, 0.5779], ["O", 0.875, 0.0572, 0.5421], ["O", 0.2785, 0.4665, 0.6187], ["O", 0.7065, 0.72, 0.7504], ["O", 0.3011, 0.1681, 0.9421], ["O", 0.4595, 0.6022, 0.5525], ["O", 0.5396, 0.1291, 0.7325], ["Ti", 0.9707, 0.2545, 0.6172], ["O", 0.3684, 0.2772, 0.74], ["O", 0.8456, 0.9589, 0.8772], ["O", 0.9031, 0.338, 0.7545], ["O", 0.1325, 0.613, 0.8126], ["O", 0.3565, 0.7496, 0.6702], ["O", 0.712, 0.0611, 0.8019], ["O", 0.5588, 0.7988, 0.8551], ["O", 0.6414, 0.3992, 0.8566], ["Ti", 0.9557, 0.526, 0.9306], ["Ti", 0.8504, 0.7863, 0.6513], ["O", 0.1135, 0.103, 0.9907], ["O", 0.9545, 0.7764, 0.6921], ["O", 0.2839, 0.9332, 0.6356], ["Ga", 0.1412, 0.4627, 0.6295], ["O", 0.6121, 0.8761, 0.558], ["O", 0.4899, 0.5658, 0.6439], ["O", 0.9206, 0.9843, 0.8094], ["Ti", 0.5344, 0.5407, 0.5902], ["O", 0.1322, 0.6526, 0.5074], ["O", 0.0257, 0.9989, 0.7056], ["O", 0.2495, 0.0661, 0.7306], ["O", 0.8157, 0.8061, 0.5966], ["O", 0.0001, 0.1137, 0.615], ["O", 0.0085, 0.3417, 0.8836], ["O", 0.4239, 0.8131, 0.5956], ["O", 0.2783, 0.3844, 0.9387], ["Ti", 0.7263, 0.5524, 0.5334], ["O", 0.5391, 0.7759, 0.9332], ["O", 0.0635, 0.5004, 0.6725], ["Ti", 0.7516, 0.0907, 0.9303], ["Ti", 0.0119, 0.0483, 0.5583], ["O", 0.1763, 0.7903, 0.5801], ["O", 0.863, 0.1744, 0.9275], ["O", 0.9252, 0.6503, 0.6399], ["O", 0.2984, 0.8562, 0.8818], ["Ti", 0.6113, 0.6484, 0.6631], ["Ga", 0.9397, 0.8786, 0.845], ["Ti", 0.6421, 0.153, 0.7716], ["O", 0.6608, 0.4361, 0.9384], ["O", 0.053, 0.4392, 0.7689], ["Ga", 0.8584, 0.2314, 0.7162], ["Ti", 0.9013, 0.3587, 0.5284], ["O", 0.3851, 0.4323, 0.5129], ["O", 0.1783, 0.8134, 0.8107], ["O", 0.7539, 0.6595, 0.8285], ["Ti", 0.019, 0.7494, 0.9073], ["O", 0.9818, 0.6935, 0.5597], ["O", 0.4265, 0.9499, 0.6974], ["Ti", 0.7102, 0.196, 0.6259], ["O", 0.8873, 0.1719, 0.8496], ["O", 0.0834, 0.2523, 0.9429], ["O", 0.214, 0.0364, 0.8393], ["O", 0.7466, 0.4943, 0.7614], ["O", 0.0547, 0.6458, 0.7443], ["Ti", 0.9489, 0.0097, 0.7542], ["Ga", 0.965, 0.0272, 0.6569], ["O", 0.4747, 0.1714, 0.665], ["O", 0.4447, 0.4054, 0.8909], ["Ga", 0.3355, 0.9189, 0.9296], ["O", 0.6782, 0.9349, 0.9149], ["O", 0.1127, 0.3275, 0.6152], ["O", 0.6654, 0.5417, 0.6851], ["O", 0.0794, 0.4644, 0.9426], ["O", 0.234, 0.2108, 0.5373], ["O", 0.9104, 0.533, 0.7118], ["O", 0.5687, 0.8657, 0.7725], ["O", 0.7916, 0.4519, 0.5103], ["Ti", 0.1859, 0.1704, 0.8438], ["Ti", 0.824, 0.8709, 0.924], ["Ti", 0.6304, 0.8127, 0.727], ["O", 0.3399, 0.7876, 0.9533], ["Ti", 0.9382, 0.566, 0.5914], ["O", 0.4239, 0.0232, 0.5474], ["Ti", 0.4823, 0.2616, 0.7087], ["O", 0.9574, 0.7538, 0.815], ["Ti", 0.5245, 0.3336, 0.8485], ["Ga", 0.3761, 0.4878, 0.6581], ["O", 0.6912, 0.1095, 0.5865], ["O", 0.6437, 0.9436, 0.7009], ["Ti", 0.0084, 0.6388, 0.6876], ["O", 0.6217, 0.6658, 0.6058], ["O", 0.5774, 0.2118, 0.8163], ["Ga", 0.3148, 0.9493, 0.7316], ["O", 0.6318, 0.4816, 0.5619], ["O", 0.8856, 0.8504, 0.5011], ["Ti", 0.1549, 0.5369, 0.7692], ["O", 0.7304, 0.7496, 0.669], ["Ti", 0.7516, 0.1212, 0.5388], ["Ti", 0.0366, 0.2764, 0.7695], ["O", 0.9308, 0.3326, 0.4807], ["O", 0.3819, 0.6294, 0.8808], ["O", 0.2117, 0.4757, 0.8773], ["O", 0.001, 0.2669, 0.5592], ["Ti", 0.4611, 0.2822, 0.6204], ["O", 0.351, 0.7914, 0.5143], ["O", 0.8674, 0.4853, 0.9655], ["O", 0.507, 0.9702, 0.632], ["O", 0.7858, 0.2541, 0.528], ["Ga", 0.6944, 0.4293, 0.7157], ["Ga", 0.5623, 0.1159, 0.8578], ["O", 0.4715, 0.2963, 0.9554], ["O", 0.6366, 0.6074, 0.4949], ["Ga", 0.7654, 0.0151, 0.6882], ["O", 0.9768, 0.294, 0.672], ["Ti", 0.5549, 0.8932, 0.9017], ["Ga", 0.1677, 0.9144, 0.6055], ["O", 0.9979, 0.6536, 0.9513], ["O", 0.2225, 0.9842, 0.9469], ["O", 0.7651, 0.7592, 0.9424]]}, "definitions": "The barrier for holes is the channel's valence edge less the insulator's, and that for electrons is the insulator's conduction edge less the channel's. By our own rule, the glass's valence edge passes over one filled level for every 20 anions, which in oxides usually puts it 0.2 to 0.7 eV under the highest, and with nitrogen can put it further. Its conduction edge passes over up to as many empty levels that are spread over fewer than ten atoms.", "notes_on_the_results": {"caveats": ["The channel has next to no gap in this calculation, and any that the real one has would lower the barrier for electrons."]}, "run_times": ["r²SCAN and HSE06 on the channel's crystal in our DFT code (8 atoms): 59 s on 16 vCPUs (AMD EPYC).", "melt, quench and vibrations of the glass with PET-MAD, 6 runs (112 atoms): 2,426 to 2,593 s each on 4 vCPUs (AMD EPYC).", "r²SCAN relaxation of the glass in our DFT code, 6 runs (112 atoms): 169 to 519 s each on 16 vCPUs (AMD EPYC).", "levels of the glass in our DFT code, once with HSE06 and twice with dielectric-dependent PBE0, 6 runs (112 atoms): 354 to 638 s each on 16 vCPUs (AMD EPYC).", "melt and quench of the insulator on the channel with PET-MAD, 10 runs (296 atoms): 779 to 1,493 s each on 16 vCPUs (Intel Xeon).", "r²SCAN relaxation of the stack in our DFT code, 10 runs (296 atoms): 512 to 1,084 s each on 16 vCPUs (AMD EPYC, Intel Xeon)."]}